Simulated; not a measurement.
{"formula": "K2BaCeBr8", "space_group": "Pmmm", "property": "relaxed structure and formation energy", "method": {"name": "r²SCAN+rVV10", "program": "dft", "known_error": "On compounds with a large volume per atom in our tests, it missed measured formation enthalpies by 0.06 eV per atom and volumes by 1.7% on average. Its competing phases and elements may have used any of our builds. Put on one zero, their energies agreed within 0.13 meV per atom in nine of ten, but about one magnetic run in fifty ended in another state."}, "notes": ["The hull is built from a list of measured and predicted phases of these elements, in the same method. Most of those were relaxed by a learned potential and then loosely by DFT, which in a few left the potential's cell as it was.", "A label such as Br1 counts that element's sites, in the structure's order.", "The formation energy is relative to bcc K, bcc Ba, fcc Ce and solid Br₂.", "Our list of phases has no other structure of this formula, so none was compared.", "r²SCAN leaves the 4f electron of trivalent Ce at the Fermi level, which can make an insulator a metal. A partly filled 4f shell has several states in r²SCAN, and a calculation can end in one that is up to 0.1 eV per atom above the lowest."], "caution": "Some of these results are doubtful; see the notes after them.", "structure": {"cell": {"a": 5.21, "b": 7.688, "c": 10.365}, "sites": [["K", "2q", 0, 0, 0.2505], ["Ba", "1f", 0.5, 0.5, 0], ["Ce", "1h", 0.5, 0.5, 0.5], ["Br", "2m", 0, 0.2501, 0], ["Br", "2n", 0, 0.2866, 0.5], ["Br", "4v", 0.5, 0.2689, 0.2806]], "relaxed_in": "r²SCAN+rVV10", "before_relaxation": {"source": "a calculated one from the Alexandria database", "space_group": "P2/m", "cell": {"a": 7.335, "b": 9.639, "c": 7.486, "beta": 92.39}, "sites": [["K", "2i", 0, 0.2474, 0], ["Ba", "1g", 0.5, 0, 0.5], ["Ce", "1h", 0.5, 0.5, 0.5], ["Br", "2m", 0.1629, 0, 0.2349], ["Br", "2n", 0.1892, 0.5, 0.2745], ["Br", "4o", 0.3526, 0.2878, 0.7084]]}}, "values": {"formation_energy_eV_per_atom": -1.987, "energy_above_hull_meV_per_atom": 77, "cohesive_energy_eV_per_atom": 3.68, "band_gap_eV": 0.34, "gap_is_direct": true, "least_direct_gap_eV": 0.34, "density_g_per_cm3": 3.98, "volume_Å3_per_atom": 34.6, "magnetic_order": "none", "dimensions_of_bonding": 3, "is_polar": false, "nearest_neighbours_Å": {"Ce–Br": 2.89, "K–Br": 3.23, "Ba–Br": 3.24}, "neighbours": {"K": "8 Br (2 at 3.23, 4 at 3.34 and 2 at 3.40 Å) [KBr₈ cube]", "Ba": "8 Br (4 at 3.24 and 4 at 3.41 Å) [BaBr₈ cube]", "Ce": "8 Br (4 at 2.89 and 4 at 3.08 Å) [CeBr₈ cube]", "Br1": "2 K at 3.23 Å and 2 Ba at 3.24 Å", "Br2": "2 Ce at 3.08 Å (116° apart) and 2 K at 3.40 Å", "Br3": "1 Ce at 2.89 Å, 2 K at 3.34 Å and 1 Ba at 3.41 Å"}, "lowest_mixture_of_other_formulas": [{"formula": "K2CeBr6", "space_group": "P2_1/c", "share_of_atoms": 0.75, "formation_energy_eV_per_atom": -1.9, "structure_is_from": "Alexandria"}, {"formula": "BaBr2", "space_group": "Pnma", "share_of_atoms": 0.25, "formation_energy_eV_per_atom": -2.556, "structure_is_from": "the Materials Project"}], "energy_above_that_mixture_meV_per_atom": 77}, "notes_on_the_results": {"notes": ["DFT reaches this structure both by itself and after a learned potential has taken the relaxation's first steps. No distortion of lower symmetry was looked for, except any that an order of spins or orbitals brings, so the crystal may be unstable against one.", "With a gap as narrow as this crystal's, r²SCAN+rVV10 can put the wrong valley lowest, as it does in Ge.", "The crystal's relaxation began in space group P2/m with 12 atoms in the primitive cell, and ended within 0.03 Å of the higher symmetry of space group Pmmm.", "Through its 8 Br, Ba shares edges with 2 Ba and 2 Ce. Through its 8 Br, Ce shares edges with 2 Ba and 2 Ce. That count leaves out K.", "No lower state came from starting with parallel or opposed spins.", "The band gap is direct, at the zone-boundary point k = (0.5, 0, 0). Here k is in the reciprocal axes of the conventional cell.", "In r²SCAN+rVV10, a gap as narrow as this crystal's is often half the real one, or less.", "Its Ce comes out tetravalent, with no moment, which is doubtful in a compound without N, O, F or Cl: in our tests Ce was trivalent in all 30 such compounds that had a gap and a measured structure, though most of their formulas ask for that. So the real crystal, if it exists, may have moments on Ce, and then a narrower gap or none, whatever the method's usual error."]}, "run_times": {"relaxation_and_ground_state": ["The learned potential PET-MAD, first guess at the structure, which DFT may not use (12 atoms): 21 s on 4 vCPUs (Intel Xeon).", "r²SCAN+rVV10 single point, 3 runs (12 atoms): from 16 s (36 k-points, light settings) to 31 s (24 k-points, spin-polarised) on 4 vCPUs (Intel Xeon), summing to 65 s.", "r²SCAN+rVV10 single point, 11 runs: from 5 s (12 atoms, 96 k-points) to 18 s (24 atoms, 18 k-points, spin-polarised, light settings) on 16 vCPUs, summing to 2.4 min.", "r²SCAN+rVV10 relaxation, 5 runs (12 atoms): from 4 s (24 k-points, 2 steps) to 18 s (3×3×3 k-mesh, 12 steps) on 16 vCPUs, summing to 50 s.", "r²SCAN+rVV10 single point (12 atoms, 36 k-points, spin-polarised, light settings): 8 s on 16 vCPUs (AMD EPYC).", "r²SCAN+rVV10 single point with band energies, 3 runs (12 atoms, 48 k-points): from 3 s (bands at 15 k-points) to 16 s (bands at 22 k-points) on 16 vCPUs, summing to 32 s.", "Together these used 68 vCPU-minutes."]}}